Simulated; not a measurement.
{"formula": "Ti2TaNb", "space_group": "P4/mmm", "property": "orbital make-up of the electronic states", "method": {"name": "r²SCAN, with Löwdin's projections of the states", "program": "our DFT code", "known_error": "In our tests on 61 crystals, our DFT code and VASP agreed within 0.05 eV on a centre and 1 point on a share nine times in ten, but another choice of orbitals often changes a share by 10 to 60% of itself, and typically moves a centre by 0.1 eV, or by 0.3 for an early metal's d and 0.7 for a metal's p."}, "notes": ["Our DFT code projects the states on free atoms' orbitals, made orthogonal by Löwdin's method, and our own script averages over energy, so counts and shares are approximate.", "A shell's centre is the mean energy of the middle 80% of its filled states, over all its element's atoms, and its marks are the means around their 10% and 90% points. Its count includes its share of the bonds, so a formally empty shell has one too.", "Energies are from the Fermi level, and states are counted down to −17 eV. A shell may have gaps between its marks, so its centre is a mean and needn't be a level. Weight in a distant band can pull a mark far out, and the centre too.", "Densities of states are of both spins, and are converged to about 5%, except beside narrow peaks and in dips. Those at the Fermi level are averaged over about 0.1 eV, so beside a steep edge they take in its tail.", "The rest of the states lies in shells that aren't named, such as most elements' outer s, or in no orbital, as between the atoms. Most metals' empty p shells aren't projected on, so their neighbours' counts and shares take in part of that weight.", "These states are calculated without spin–orbit coupling, which would split Ta 5d.", "The remaining notes are on the crystal's structure and ground state.", "r²SCAN can give a metal moments that are too large, or that the real one lacks, and can choose the wrong order."], "caution": "The crystal's structure or ground state is in some doubt; see the notes after the results.", "structure": {"cell": {"a": 3.274, "c": 6.605}, "sites": [["Ti", "2g", 0, 0, 0.2513], ["Ta", "1c", 0.5, 0.5, 0], ["Nb", "1d", 0.5, 0.5, 0.5]], "relaxed_in": "r²SCAN", "starting_structure": "a calculated one from the Alexandria database"}, "values": {"filled_shells": {"Ti 3d": {"electrons_per_atom": 2.9, "centre_eV": -1.28, "lower_mark_eV": -2.9, "upper_mark_eV": -0.2}, "Ta 5d": {"electrons_per_atom": 4.1, "centre_eV": -1.61, "lower_mark_eV": -3.1, "upper_mark_eV": -0.4}, "Nb 4d": {"electrons_per_atom": 4.5, "centre_eV": -1.57, "lower_mark_eV": -3.0, "upper_mark_eV": -0.4}}, "states_at_the_fermi_level_per_eV_per_atom": 1.18, "mean_states_per_eV_per_atom_in_ranges_from_the_fermi_level": {"−1.5 to 0 eV": 1.46, "−0.3 to 0 eV": 1.45, "0 to 0.3 eV": 1.12, "0 to 1.5 eV": 0.91}, "shares_at_the_fermi_level_percent": {"Ti 3d": 40, "Nb 4d": 24, "Ta 5d": 22, "the rest": 15}, "states_at_the_fermi_level_per_eV_per_atom_of_its_element": {"Ti 3d": 0.94, "Ta 5d": 1.04, "Nb 4d": 1.12}}, "ground_state": {"method": "r²SCAN", "program": "our DFT code", "energy_above_hull_meV_per_atom": 98, "magnetic_order": "antiferromagnetic"}, "notes_on_the_results": {"notes": ["Within 1.5 eV of the Fermi level the density of states, per eV and atom and averaged over about 0.1 eV, is highest (1.79) at −0.90 eV. It stays above half of that from −1.68 to +0.88 eV, which reaches beyond those 1.5 eV. Within 1.5 eV of the Fermi level it is lowest (0.32) at +1.35 eV.", "The remaining notes are on the crystal's structure and ground state.", "Another structure of this formula, one from OQMD in space group F-43m, lies 54 meV per atom below the crystal."]}, "run_times": {"this_property": ["Our DFT code, r²SCAN single point with density of states (8 atoms, 384 k-points, 1,960-point k-mesh for the density of states, spin-polarised): 34 s on 16 vCPUs (Intel Xeon)."]}}